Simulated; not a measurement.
{"formula": "CsCdAsBr6", "space_group": "P312", "property": "effective masses", "method": {"name": "r²SCAN+rVV10 without spin–orbit coupling or phonons, as the bare bands' conductivity masses, averaged over each edge's carriers at 300 K", "program": "The DFT code and BoltzTraP2 26.3.1", "known_error": "We have no test on bands as narrow as its holes', whose masses depend strongly on the functional, and whose real carriers often hop as small polarons, while in our tests the electrons' masses of 12 semiconductors were 8% off HSE06's."}, "notes": ["A carrier's mass is the harmonic mean over directions.", "The distance to the next band is the least at one k-point, among the states within 0.1 eV of the edge.", "Coordinates of k are in the reciprocal axes of the conventional cell.", "The remaining notes are on the crystal's structure and ground state.", "The gap of a halide in r²SCAN+rVV10 is typically 25 to 35% too narrow, by our tests."], "structure": {"cell": {"a": 6.947, "c": 8.138}, "sites": [["Cs", "1a", 0, 0, 0], ["Cd", "1d", "1/3", "2/3", 0.5], ["As", "1f", "2/3", "1/3", 0.5], ["Br", "6l", 0.3693, 0.0117, 0.6917]], "relaxed_in": "r²SCAN+rVV10", "starting_structure": "a calculated one from the Alexandria database"}, "values": {"electron_mass_mₑ": 2.2, "electron_masses_by_direction_mₑ": {"in the ab plane": 2.2, "along c": 2.3}, "electron_density_of_states_mass_mₑ": 3.1, "effective_density_of_conduction_states_at_300_K_per_cm3": 1.4e+20, "conduction_bottom_at": "near k = (0.33, 0.33, 0.28)", "distance_to_the_next_conduction_band_eV": 0.22, "hole_mass_mₑ": 12, "hole_masses_by_direction_mₑ": {"in the ab plane": 12, "along c": 12}, "hole_density_of_states_mass_mₑ": 16, "effective_density_of_valence_states_at_300_K_per_cm3": 1.7e+21, "valence_top_at": "near k = (0.2, 0, 0.5)", "distance_to_the_next_valence_band_eV": 0.25}, "ground_state": {"method": "r²SCAN+rVV10", "program": "dft", "energy_above_hull_meV_per_atom": 82, "magnetic_order": "none"}, "run_times": {"this_property": ["r²SCAN+rVV10 single point with band energies, 3 runs (9 atoms, 48 k-points): from 8 s (bands at 1 k-point) to 21 s (bands at 26 k-points) on 4 vCPUs (Intel Xeon), summing to 41 s.", "r²SCAN+rVV10 single point with band energies, 3 runs (9 atoms, 48 k-points): from 17 s (bands at 173 k-points) to 36 s (bands at 320 k-points) on 16 vCPUs (Intel Xeon), summing to 79 s.", "BoltzTraP2, band interpolation and Boltzmann transport (9 atoms, 6 bands, 186 irreducible k-points): 4 s on 4 vCPUs (Intel Xeon).", "Together these used 24 vCPU-minutes."]}}